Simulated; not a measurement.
{"formula": "NaHoGeO4", "space_group": "Pnma", "property": "relaxed structure and formation energy", "method": {"name": "r²SCAN", "program": "our DFT code", "known_error": "On compounds of trivalent lanthanides with 4f in the core in our tests, it missed measured volumes by 1.5% and five formation enthalpies by 0.1 eV per atom on average. Its competing phases and elements may have used any of our builds. Put on one zero, their energies agreed within 0.13 meV per atom in nine of ten, but about one magnetic run in fifty ended in another state."}, "notes": ["A learned potential took the relaxation's first steps, and DFT finished it. No distortion of lower symmetry was looked for, except any that an order of spins or orbitals brings, so the crystal may be unstable against one.", "The hull is built from a list of measured and predicted phases of these elements, in the same method. Most of those were relaxed by a learned potential and then loosely by DFT, which in a few left the potential's cell as it was.", "A label such as O1 counts that element's sites, in the structure's order.", "The formation energy is relative to bcc Na, hcp Ho (taken without spin, though weak 5d moments would lower that metal by about 20 meV per atom in r²SCAN with 4f frozen), diamond Ge and O₂ molecules.", "Our list of phases has no other structure of this formula, so none was compared.", "Ho is calculated as trivalent, with its 4f electrons held in the core, so their moment and levels are left out. Its PAW file is pslibrary's, regenerated with an added f projector that was set by agreement with VASP.", "Holding 4f in the core leaves false steps in formation energy from one lanthanide to the next. In our tests against measurement, and relative to La₂O₃, the sesquioxides in plain r²SCAN are bound too weakly by 0.4 eV for each Pr, 0.25 for Nd and 0.1 for Sm, and too strongly by up to 0.1 for Tb to Er and 0.2 for Tm. Gd's and Lu's, with 4f in the valence, are 0.15 and 0.2 too weak on that scale. The steps are smaller in alloys. The energy above the hull mostly cancels these steps. A frozen 4f shell overstates the lanthanides' contraction. In our r²SCAN tests against measured cells, insulators' volumes were typically 2% too large with Pr or Nd and 1 to 2% too small with Dy to Tm, against 0.5% too large with Y, La or Lu.", "The gap in r²SCAN is usually too narrow, but the 4f levels that are left out, above all Pr's and Tb's, can really lie inside a wide gap, and make the real one narrower still."], "structure": {"cell": {"a": 11.363, "b": 6.406, "c": 5.252}, "sites": [["Na", "4a", 0, 0, 0], ["Ho", "4c", 0.2229, 0.25, 0.4959], ["Ge", "4c", 0.403, 0.25, 0.0552], ["O", "4c", 0.046, 0.25, 0.3247], ["O", "4c", 0.3897, 0.25, 0.7276], ["O", "8d", 0.1738, 0.5416, 0.7089]], "relaxed_in": "r²SCAN", "before_relaxation": {"source": "a measured one from the Crystallography Open Database", "space_group": "Pnma", "cell": {"a": 11.418, "b": 6.447, "c": 5.27}, "sites": [["Na", "4a", 0, 0, 0], ["Ho", "4c", 0.2223, 0.25, 0.4972], ["Ge", "4c", 0.4029, 0.25, 0.0557], ["O", "4c", 0.0449, 0.25, 0.3253], ["O", "4c", 0.3896, 0.25, 0.731], ["O", "8d", 0.1733, 0.5424, 0.708]]}}, "values": {"formation_energy_eV_per_atom": -2.711, "energy_above_hull_meV_per_atom": 0, "band_gap_eV": 4.38, "gap_is_direct": false, "least_direct_gap_eV": 4.52, "density_g_per_cm3": 5.64, "volume_Å3_per_atom": 13.65, "magnetic_order_without_4f_moments": "none", "dimensions_of_bonding": 3, "is_polar": false, "nearest_neighbours_Å": {"Ge–O": 1.73, "Ho–O": 2.2, "Na–O": 2.36}, "neighbours": {"Na": "6 O (2 at 2.36, 2 at 2.40 and 2 at 2.51 Å) [NaO₆ octahedron, angles 71 to 109°]", "Ho": "6 O (1 at 2.20, 3 at 2.25 and 2 at 2.33 Å) [HoO₆ octahedron, angles 70 to 112°]", "Ge": "4 O (1 at 1.73, 1 at 1.74 and 2 at 1.79 Å) [GeO₄ tetrahedron, angles 97 to 116°]", "O1": "1 Ge at 1.74 Å, 1 Ho at 2.20 Å and 2 Na at 2.40 Å", "O2": "1 Ge at 1.73 Å, 1 Ho at 2.25 Å and 2 Na at 2.36 Å", "O3": "1 Ge at 1.79 Å, 2 Ho at 2.25 and 2.33 Å and 1 Na at 2.51 Å"}, "shortest_distances_of_other_pairs_Å": {"Na–Ge": 3.04, "Ho–Ge": 3.09, "Na–Na": 3.2, "Na–Ho": 3.53, "Ge–Ge": 3.93}, "lowest_mixture_of_other_formulas": [{"formula": "Na2GeO3", "space_group": "Cmc2_1", "share_of_atoms": 0.429, "formation_energy_eV_per_atom": -1.948, "structure_is_from": "the Materials Project"}, {"formula": "Ho4GeO8", "space_group": "Pnma", "share_of_atoms": 0.309, "formation_energy_eV_per_atom": -3.503, "structure_is_by_analogy": true}, {"formula": "Ho2Ge2O7", "space_group": "Fd-3m", "share_of_atoms": 0.262, "formation_energy_eV_per_atom": -2.89, "structure_is_from": "the Materials Project"}], "energy_above_that_mixture_meV_per_atom": -35}, "measured": ["Measured at an unlisted temperature: a = 11.418 Å, b = 6.447 Å and c = 5.270 Å (Emirdag-Eanes et al., Journal of Chemical Crystallography, 2001; COD 1531352). The relaxed volume is 1.4% smaller. In the measured cell, the relaxed fractional coordinates put every atom within 0.02 Å of its measured place.", "Measured: volume 13.85 Å³/atom (diffraction)."], "notes_on_the_results": {"notes": ["Through its 6 O, Na shares edges with 2 Na, 2 Ho and 2 Ge, and corners with 4 Ho and 2 Ge. Through its 6 O, Ho shares edges with 2 Na and 1 Ge, and corners with 4 Na, 4 Ho (Ho–O–Ho 132°) and 4 Ge. Through its 4 O, Ge shares edges with 2 Na and 1 Ho, and corners with 2 Na and 4 Ho.", "The relaxed crystal is itself among the listed phases, one from the Materials Project, and the Materials Project or the COD lists a sample in its space group.", "No moments survive from a start with parallel spins.", "The band gap is indirect, from the zone-boundary point k = (0.5, 0, 0.5) to Γ. The least direct gap lies at Γ. Here k is in the reciprocal axes of the conventional cell."]}, "run_times": {"relaxation_and_ground_state": ["The learned potential PET-OMat, first guess at the structure, which DFT may not use (28 atoms): 11 s on 4 vCPUs (AMD EPYC).", "Our DFT code, r²SCAN single point (28 atoms, 24 k-points, spin-polarised): 21 s on 4 vCPUs (AMD EPYC).", "Our DFT code, r²SCAN single point (28 atoms, 108 k-points): 16 s on 16 vCPUs (AMD EPYC).", "Our DFT code, r²SCAN relaxation (28 atoms, 24 k-points, 5 steps): 12 s on 16 vCPUs (AMD EPYC).", "Our DFT code, r²SCAN single point with band energies (28 atoms, 24 k-points, bands at 55 k-points): 15 s on 16 vCPUs (AMD EPYC).", "Our DFT code, r²SCAN single point with band energies (28 atoms, 24 k-points, bands at 15 k-points): 24 s on 4 vCPUs (AMD EPYC).", "Together these used 15 vCPU-minutes."]}}